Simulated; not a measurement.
{"title": "The resistivity that dilute Ni adds to Mo3Al", "method": "Plane-wave PAW DFT in our DFT code, at 570 eV with a Fermi–Dirac smearing of 0.1 eV. In a small cell of 64 sites, r²SCAN relaxed each defect from one or more shaken starts with no symmetry, and the lowest end was searched for lower electronic and magnetic states in each functional but LAK, which is run without spin, and only where r²SCAN finds no moment. A moment that gains under 0.01 eV is dropped. That form, and up to two within 0.2 eV of it, were then relaxed with their symmetry held in a large cell of 216 sites at the crystal's own lattice, which chose between them. The resistivity is that of a lone defect in the infinite metal, to all orders in the large cell's self-consistent potential (on 3×3×3 k-points), and is averaged over its equivalent sites and orientations. One at.% is one defect for each 100 of the crystal's atoms. PBEsol, RPBE and LAK take the same structure, scaled to their own volume of the crystal. It's the cold, dilute limit, with no phonons, clusters or Kondo effect, and with no spin–orbit coupling unless that is named.", "our tests": "In our r²SCAN tests on about ten symmetric defects in six good metals, a denser mesh or a smearing of 0.04 eV changed the resistivity by at most 2%, and a cell of half the size by at most 4% (or 5% for one very weak scatterer). On 28 impurities' places, about twice as many fresh starts of the same kinds found nothing lower by more than about 0.01 eV, but other kinds of start often did. The functionals' spread is no bound on the error. Where H, B, C, N, O, F, P, S, Cl or Ar stands for a host atom, it was also searched from farther off that site. That found a lower form or pair at about one site in five, as their records say. Other guests had that search only in a few roomy hosts. About 600 of the searched sites also had a wider search in VASP, which led to a still lower form or pair at about 4% of them, so some of the rest probably have one too.", "lab check": "This method passed its lab check on elemental metals. The main method differed from the measured residual resistivities of 67 solutes and vacancies, in 12 elemental metals, by 30% on average, where our limit for passing is 35%. The 6 vacancies were off by a factor of 1.6 on average (5 too high), and the 12 solutes in cobalt by a factor of 1.6 on average (11 too low). The worst was a magnetic solute, too low by a factor of 4.9 in r²SCAN, but within a quarter in three other functionals. The main method differed from 6 less certain values, among them Ru's only two, by a factor of 2.3 on average. We found no measurement for Rh, Ir or a compound.", "host": {"formula": "Mo3Al", "structure": "A15", "space group": "Pm-3n (223)", "a, b and c in r²SCAN, Å": [4.947, 4.947, 4.947]}, "defects": [{"defect": "Ni on the Al site", "the added resistivity in the dilute limit, in µΩ·cm per at.%, as a mean over directions": {"r²SCAN": 14.5, "PBEsol": 14.6, "RPBE": 14.5, "LAK": 14.7}, "the methods' range, as % of their mean": 1, "that resistivity from the small cell, in r²SCAN": {"relaxed": 15.6, "with the host's atoms left on their sites": 16.3}, "the relaxed defect, in r²SCAN": {"nearest atoms' distances from it, Å (and those of their sites in the perfect crystal)": ["12 Mo at 2.73 (2.77)"], "largest move of a host atom, Å": 0.04, "swelling of the crystal at a fixed number of sites, Å³, from the stress": -3.0, "Bader charge, e": -0.57, "host atoms' median Bader charges, e": {"Al": 1.17, "Mo": -0.39}}, "search": {"starts": 1}}, {"defect": "Ni on the Mo site", "the added resistivity in the dilute limit, in µΩ·cm per at.%, as a mean over directions": {"r²SCAN": 56.0, "PBEsol": 57.8, "RPBE": 55.9, "LAK": 50.4}, "the methods' range, as % of their mean": 13, "that resistivity from the small cell, in r²SCAN": {"relaxed": 55.3, "with the host's atoms left on their sites": 54.3}, "the relaxed defect, in r²SCAN": {"nearest atoms' distances from it, Å (and those of their sites in the perfect crystal)": ["2 Mo at 2.49 (2.47)", "4 Al at 2.71 (2.77)", "8 Mo at 3.04 (3.03)"], "largest move of a host atom, Å": 0.06, "swelling of the crystal at a fixed number of sites, Å³, from the stress": -3.3, "Bader charge, e": -0.64, "host atoms' median Bader charges, e": {"Al": 1.17, "Mo": -0.39}}, "search": {"starts": 1}}], "where it sits": {"about": "Each place's energy over the lowest one's, in eV, with any host atom that it replaces returned to the crystal. Vibrations are left out, and this doesn't say how much dissolves. The energies depend on the host's chemical potentials, and are given at the two outer bounds, where one of its own point defects costs nothing. A compound that forms a second phase first can stop an eV or more short of either. A functional is left out if those defects lack it, or if in it they would form by themselves. A place that is lowest at both bounds is lowest at any composition, and otherwise these don't settle it.", "at the bound that is rich in Mo": {"on the Al site": {"r²SCAN": 0.0, "PBEsol": 0.0, "RPBE": 0.0}, "on the Mo site": {"r²SCAN": 1.89, "PBEsol": 1.88, "RPBE": 1.67}}, "at the bound that is rich in Al": {"on the Al site": {"r²SCAN": 0.87, "PBEsol": 0.84, "RPBE": 0.85}, "on the Mo site": {"r²SCAN": 0.0, "PBEsol": 0.0, "RPBE": 0.0}}, "halfway between those": {"on the Al site": {"r²SCAN": 0.0, "PBEsol": 0.0, "RPBE": 0.0}, "on the Mo site": {"r²SCAN": 0.51, "PBEsol": 0.52, "RPBE": 0.41}}}, "series": ["The resistivity of Ni in place of an atom in conductors for wiring", "The resistivity of foreign atoms on the Al site of Mo3Al", "The resistivity of foreign atoms on the Mo site of Mo3Al"], "structures, in r²SCAN": {"crystal": {"primitive vectors, Å": [[4.9469, 0.0, 0.0], [0.0, 4.9469, 0.0], [0.0, 0.0, 4.9469]], "atoms, Å": ["Al 0 0 0", "Al 2.4735 2.4735 2.4735", "Mo 1.2367 0 2.4735", "Mo 3.7102 0 2.4735", "Mo 0 2.4735 1.2367", "Mo 0 2.4735 3.7102", "Mo 2.4735 3.7102 0", "Mo 2.4735 1.2367 0"], "supercell, in primitive vectors": [[3, 0, 0], [0, 3, 0], [0, 0, 3]]}, "Ni on the Al site": {"place in the crystal, Å": [0.0, 0.0, 0.0], "nearest atoms, from there": ["Ni 0 0 0", "Mo 1.237 0 2.438", "Mo 0 2.438 1.237", "Mo 2.438 1.237 0", "Mo 1.237 0 -2.438", "Mo 0 2.438 -1.237", "Mo 0 -2.438 1.237", "Mo 2.438 -1.237 0", "Mo 0 -2.438 -1.237", "Mo -1.237 0 2.438", "Mo -2.438 1.237 0", "Mo -1.237 0 -2.438", "Mo -2.438 -1.237 0", "Al 2.472 2.472 2.472", "Al 2.472 2.472 -2.472", "Al 2.472 -2.472 2.472", "Al 2.472 -2.472 -2.472", "Al -2.472 2.472 2.472", "Al -2.472 2.472 -2.472", "Al -2.472 -2.472 2.472", "Al -2.472 -2.472 -2.472"]}, "Ni on the Mo site": {"place in the crystal, Å": [1.237, 0.0, 2.473], "nearest atoms, from there": ["Ni 0 0 0", "Mo 2.495 0 0", "Mo -2.495 0 0", "Al -1.207 0 -2.427", "Al 1.207 2.427 0", "Al -1.207 0 2.427", "Al 1.207 -2.427 0", "Mo -1.253 2.475 -1.234", "Mo -1.253 2.475 1.234", "Mo 1.253 1.234 -2.475", "Mo 1.253 1.234 2.475", "Mo -1.253 -2.475 -1.234", "Mo -1.253 -2.475 1.234", "Mo 1.253 -1.234 -2.475", "Mo 1.253 -1.234 2.475", "Al 3.72 0 -2.472", "Al 3.72 0 2.472", "Al -3.72 2.472 0", "Al -3.72 -2.472 0"]}}, "run_times": ["r²SCAN relaxation of the perfect crystal in our DFT code (8 atoms): 12 s on 8 vCPUs (AMD EPYC).", "r²SCAN relaxations from several starts, without symmetry, in our DFT code, 2 runs (64 atoms): 386 to 655 s each on 16 vCPUs (AMD EPYC, Intel Xeon 6975P-C).", "r²SCAN search for lower electronic states in our DFT code, 2 runs (64 atoms): 299 to 434 s each on 16 vCPUs (AMD EPYC, Intel Xeon 6975P-C).", "PBEsol stresses of the perfect crystal, for its volume, in our DFT code (8 atoms): 11 s on 8 vCPUs (AMD EPYC).", "PBEsol search for lower electronic states in our DFT code, 2 runs (64 atoms): 244 to 319 s each on 16 vCPUs (Intel Xeon, Intel Xeon 6975P-C).", "RPBE stresses of the perfect crystal, for its volume, in our DFT code (8 atoms): 11 s on 8 vCPUs (AMD EPYC).", "RPBE search for lower electronic states in our DFT code, 2 runs (64 atoms): 163 to 165 s each on 16 vCPUs (AMD EPYC).", "r²SCAN relaxation in our DFT code, 2 runs (216 atoms): 290 to 444 s each on 16 vCPUs (Intel Xeon, Intel Xeon 6975P-C).", "r²SCAN residual resistivity in our DFT code, 6 runs (64 to 216 atoms): 56 to 555 s each on 16 vCPUs (AMD EPYC 9R45, Intel Xeon).", "PBEsol residual resistivity in our DFT code, 2 runs (216 atoms): 514 to 989 s each on 16 vCPUs (Intel Xeon, Intel Xeon Platinum 8488C).", "RPBE residual resistivity in our DFT code, 2 runs (216 atoms): 250 to 313 s each on 16 vCPUs (AMD EPYC).", "LAK stresses of the perfect crystal, for its volume, in our DFT code (8 atoms): 19 s on 8 vCPUs (AMD EPYC).", "LAK residual resistivity in our DFT code, 2 runs (216 atoms): 314 to 622 s each on 16 vCPUs (AMD EPYC, Intel Xeon 6975P-C).", "r²SCAN single point on the perfect supercell in our DFT code, 2 runs (64 to 216 atoms): 9 to 62 s each on 16 vCPUs (AMD EPYC).", "PBEsol single point on the perfect supercell in our DFT code (216 atoms): 30 s on 16 vCPUs (AMD EPYC).", "RPBE single point on the perfect supercell in our DFT code (216 atoms): 44 s on 16 vCPUs (AMD EPYC).", "r²SCAN stresses of the perfect crystal, for its volume, in our DFT code (8 atoms): 13 s on 8 vCPUs (AMD EPYC)."]}